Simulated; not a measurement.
{"formula": "SrRh2Cu3", "space_group": "Cmcm", "property": "electric field gradients and quadrupole couplings", "method": {"name": "r²SCAN", "program": "dft", "known_error": "In our tests on 74 crystals, none a known magnet or with a U, 83 quadrupole couplings lay typically 10% from the measured ones, but small ones can be far off, and in four salts with nearly degenerate d orbitals Fe's Mössbauer splittings were mostly 1.6 to 3 times too large."}, "notes": ["The gradients are for atoms at rest. Vzz is the tensor's principal value of largest size. A coupling is the size of eQVzz/h, for the isotope's tabulated quadrupole moment Q (Stone, IAEA, INDC(NDS)-0833, 2021). A site's number counts its element's sites in the structure's order.", "The gradients are those of the magnetic state, whose order, uneven filling of the orbitals or slight distortion can give a site a gradient or an asymmetry that the structure's symmetry forbids. Where it makes a site's atoms differ, the largest is given. An NQR line leaves out the hyperfine field of that order, which would split it."], "caution": "Some of these results are doubtful; see the notes after them.", "structure": {"cell": {"a": 9.832, "b": 8.352, "c": 5.098}, "sites": [["Sr", "4c", 0, 0.1858, 0.25], ["Rh", "8e", 0.2836, 0, 0], ["Cu", "4c", 0, 0.5673, 0.25], ["Cu", "8g", 0.1986, 0.762, 0.25]], "relaxed_in": "r²SCAN", "starting_structure": "a calculated one from the Alexandria database"}, "values": {"sites": {"Sr": {"Vzz_1e21_V_per_m2": -6.05, "asymmetry": 0.07, "isotope": "87Sr", "quadrupole_coupling_size_MHz": 44.6, "highest_NQR_line_MHz": 7.44}, "Rh": {"Vzz_1e21_V_per_m2": 5.39, "asymmetry": 0.4}, "Cu1": {"Vzz_1e21_V_per_m2": -4.54, "asymmetry": 0.72, "Vzz_axis": "along a", "isotope": "63Cu", "quadrupole_coupling_size_MHz": 24.2, "highest_NQR_line_MHz": 13.1}, "Cu2": {"Vzz_1e21_V_per_m2": -3.64, "asymmetry": 0.82, "Vzz_axis": "at 31° to its shortest bond (to Rh)", "isotope": "63Cu", "quadrupole_coupling_size_MHz": 19.4, "highest_NQR_line_MHz": 10.7}}}, "ground_state": {"method": "r²SCAN", "program": "dft", "energy_above_hull_meV_per_atom": 72, "magnetic_order": "antiferromagnetic"}, "notes_on_the_results": {"notes": ["By Löwdin's projections, Cu1's d orbitals hold 9.74 electrons, and dxy + dx²−y² − (dxz + dyz)/2 − dz² is +0.05, with z along the axis of Vzz; Cu2's d orbitals hold 9.72 electrons, and dxy + dx²−y² − (dxz + dyz)/2 − dz² is +0.07, with z along the axis of Vzz. These counts move charge from anions to cations, so they compare only between sites with like neighbours, and to about 0.03 electron. A positive imbalance makes Vzz more positive, but uneven p orbitals, which aren't counted, often outweigh it.", "At Sr and Rh, a coarser mesh of k-points may change the gradient by up to a quarter, or by 0.04 × 10²¹ V/m² where it is small.", "Where the asymmetry is near 1, Vzz's sign and axis say little.", "The remaining notes are on the crystal's structure and ground state.", "The crystal lies 72 meV per atom above another structure of this formula, one from our own calculations in space group P6/mmm.", "DFT often gives a metal weak moments that the real one lacks, so this one's may not be real.", "The ground state leaves out spin–orbit coupling, which is strong on Rh, and can change or remove the moments, and with them the order and any gap."]}, "run_times": {"this_property": ["r²SCAN single point with electric field gradients, 2 runs (12 atoms, spin-polarised): 2.1 min (448 k-points) and 3.4 min (900 k-points) on 16 vCPUs (Intel Xeon).", "r²SCAN single point (12 atoms, 448 k-points, spin-polarised): 2.6 min on 16 vCPUs (Intel Xeon).", "Together these used 2.2 vCPU-hours."]}}